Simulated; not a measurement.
{"formula": "Cs6Au3I2Br", "space_group": "C2/m", "property": "relaxed structure and formation energy", "method": {"name": "r²SCAN+rVV10", "program": "our DFT code"}, "notes": ["A learned potential took the relaxation's first steps, and DFT finished it. No distortion of lower symmetry was looked for, except any that an order of spins or orbitals brings, so the crystal may be unstable against one.", "The values with spin–orbit coupling rest on a further run, with no atom moved. All the others leave it out. In our tests on six compounds, our DFT code and VASP differed by 0.01 eV per atom on average in the coupling's effect on the formation energy.", "The hull is built from a list of measured and predicted phases of these elements, in the same method. Most of those were relaxed by a learned potential and then loosely by DFT, which in a few left the potential's cell as it was.", "In our tests the cohesive energies of 22 transition metals missed by 0.4 eV per atom on average, and a compound carries its elements' errors in proportion.", "A label such as Cs1 counts that element's sites, in the structure's order.", "The formation energy is relative to bcc Cs, fcc Au, solid I₂ and solid Br₂.", "Our list of phases has no other structure of this formula, so none was compared.", "In our tests on compounds of Rh, Ir, Pd, Pt or Au with oxygen or a halogen, the gap in r²SCAN+rVV10 was typically 30 to 50% narrower than HSE06's, which may itself be too wide."], "structure": {"cell": {"a": 8.98, "b": 15.541, "c": 9, "beta": 109.43}, "sites": [["Cs", "4i", 0.2677, 0, 0.7638], ["Cs", "8j", 0.2476, 0.3394, 0.7619], ["Au", "2a", 0, 0, 0], ["Au", "4g", 0, 0.3284, 0], ["I", "4h", 0, 0.1658, 0.5], ["Br", "2d", 0, 0.5, 0.5]], "relaxed_in": "r²SCAN+rVV10", "before_relaxation": {"source": "a calculated one from the Alexandria database", "space_group": "C2/m", "cell": {"a": 9.256, "b": 16.022, "c": 9.283, "beta": 109.41}, "sites": [["Cs", "4i", 0.2635, 0, 0.756], ["Cs", "8j", 0.247, 0.3387, 0.7571], ["Au", "2a", 0, 0, 0], ["Au", "4g", 0, 0.3313, 0], ["I", "4h", 0, 0.1665, 0.5], ["Br", "2d", 0, 0.5, 0.5]]}}, "values": {"formation_energy_eV_per_atom": -1.023, "energy_above_hull_meV_per_atom": 82, "cohesive_energy_eV_per_atom": 2.73, "band_gap_eV": 3.26, "gap_is_direct": false, "least_direct_gap_eV": 3.28, "density_g_per_cm3": 4.83, "volume_Å3_per_atom": 49.36, "magnetic_order": "none", "formation_energy_with_spin_orbit_eV_per_atom": -0.985, "band_gap_with_spin_orbit_eV": 3.2, "least_direct_gap_with_spin_orbit_eV": 3.24, "dimensions_of_bonding": 3, "is_polar": false, "nearest_neighbours_Å": {"Cs–Au": 3.57, "Cs–Br": 3.64, "Cs–I": 3.78}, "neighbours": {"Cs1": "3 Au (2 at 3.61 and 1 at 3.70 Å), 1 Br at 3.64 Å and 2 I at 3.78 Å", "Cs2": "3 Au (2 at 3.57 and 1 at 3.65 Å), 1 Br at 3.64 Å and 2 I at 3.78 Å", "Au1": "6 Cs (4 at 3.57 and 2 at 3.70 Å) [octahedron, angles 87 to 93°]", "Au2": "6 Cs (2 at 3.57, 2 at 3.61 and 2 at 3.65 Å) [octahedron, angles 85 to 94°]", "I": "6 Cs at 3.78 Å [ICs₆ octahedron]", "Br": "6 Cs at 3.64 Å [BrCs₆ octahedron, angles 86 to 94°]"}, "lowest_mixture_of_other_formulas": [{"formula": "CsAu", "space_group": "Cmcm", "share_of_atoms": 0.5, "formation_energy_eV_per_atom": -0.321, "structure_is_from": "Alexandria"}, {"formula": "CsI", "space_group": "Pm-3m", "share_of_atoms": 0.333, "formation_energy_eV_per_atom": -1.802, "structure_is_from": "the Materials Project"}, {"formula": "CsBr", "space_group": "Pm-3m", "share_of_atoms": 0.167, "formation_energy_eV_per_atom": -2.06, "structure_is_from": "the Materials Project"}], "energy_above_that_mixture_meV_per_atom": 82}, "notes_on_the_results": {"notes": ["The CsAu in the mixture lies 4 meV per atom below a measured form, which is in space group Pm-3m (COD 1517937).", "No moments survive from a start with parallel spins.", "The band gap is indirect, from the zone-boundary point k = (0.5, 0.5, 0) to the zone-boundary point k = (0, 0, 0.5). The least direct gap lies at the zone-boundary point k = (0, 0, 0.5). Here k is in the reciprocal axes of the conventional cell."], "on_the_method": {"known_error": "On compounds with a large volume per atom in our tests, it missed measured formation enthalpies by 0.06 eV per atom and volumes by 1.7% on average. Its competing phases and elements may have used any of our builds. Put on one zero, their energies agreed within 0.13 meV per atom in nine of ten, but about one magnetic run in fifty ended in another state."}}, "run_times": {"relaxation_and_ground_state": ["The learned potential PET-MAD, first guess at the structure, which DFT may not use (12 atoms): 7 s on 4 vCPUs (AMD EPYC).", "Our DFT code, r²SCAN+rVV10 single point (12 atoms, 3×3×3 k-mesh, spin-polarised): 10 s on 16 vCPUs (Intel Xeon).", "Our DFT code, r²SCAN+rVV10 single point (12 atoms, 16 k-points): 13 s on 4 vCPUs (Intel Xeon).", "Our DFT code, r²SCAN+rVV10 relaxation, 2 runs (12 atoms): 11 s (84 k-points, 2 steps) and 14 s (3×3×3 k-mesh, 6 steps) on 16 vCPUs.", "Our DFT code, r²SCAN+rVV10 single point with band energies, 2 runs (12 atoms, 3×3×3 k-mesh): 9 s (bands at 52 k-points) and 19 s (bands at 63 k-points) on 16 vCPUs.", "Our DFT code, r²SCAN+rVV10+SOC single point with band energies (12 atoms, 16 k-points, bands at 9 k-points): 15 s on 16 vCPUs (AMD EPYC).", "Together these used 22 vCPU-minutes."]}}